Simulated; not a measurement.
{"formula": "Ra2AlAmO5", "space_group": "P2_1", "property": "magnetic ordering temperature, exchange couplings and magnons", "method": {"name": "r²SCAN fit to collinear orders' energies, with a classical Monte Carlo", "program": "The DFT code and UppASD 6.0.2", "known_error": "Our tests had too few crystals with such spins to give its error."}, "notes": ["These values belong to the calculated collinear order, which may well not be the real one, and another order would have others.", "The couplings are from the energies of collinear orders, with the relaxed crystal held. 17 runs were made, in cells of up to 36 atoms. The k-meshes have 32 to 64 points.", "The Curie–Weiss temperature is much rougher than an ordering temperature, and can have the wrong sign where couplings compete.", "With the same couplings, quantum spins S would have mean-field and Curie–Weiss temperatures (S + 1)/S times as large as these classical ones.", "The remaining notes are on the crystal's structure and ground state.", "Nearly all the compounds of Am and Ra from which the hull is built are copies of like elements' compounds, so a missing competing phase is likelier than usual.", "A partly filled 5f shell has several states in r²SCAN, and a calculation can end in one that is up to 0.1 eV per atom above the lowest, with another gap and another ranking of the magnetic orders. In our tests against measurement, r²SCAN bound trivalent americium too weakly, by about 0.8 eV for each Am atom, and tetravalent by 0.4. So it can make americium divalent where it really isn't.", "The ground state's moments on americium are the spins alone, without the orbital moments that spin–orbit coupling brings. In trivalent americium, the usual kind, the orbital moment cancels the spin, so americium may really have no moment.", "r²SCAN puts the filled 5f levels of americium too high and the empty ones too low, so the real gap may be much wider than r²SCAN's, as it was by 1.5 to 2 eV in our tests of three dioxides.", "The ground state's two gaps alone don't show whether spin–orbit coupling has inverted the bands.", "With spin–orbit coupling a gap in r²SCAN is usually too narrow, unless the bands are inverted, so it needn't be nearer the real one than the gap without.", "r²SCAN can choose the wrong magnetic order, or give one to a crystal that really has none."], "caution": "Some of these results are doubtful; see the notes after them.", "values": {"curie_temperature_K": null}, "structure": {"cell": {"a": 7.433, "b": 6.173, "c": 7.628, "beta": 116.93}, "sites": [["Ra", "2a", 0.1236, -0.0008, 0.3844], ["Ra", "2a", 0.3313, 0.5, 0.1318], ["Al", "2a", 0.1661, 0.9973, 0.8389], ["Am", "2a", 0.3937, 0.4999, 0.6478], ["O", "2a", 0.0952, 0.4973, 0.327], ["O", "2a", 0.2367, -0.0045, 0.0928], ["O", "2a", 0.2664, 0.763, 0.7762], ["O", "2a", 0.2672, 0.2296, 0.7783], ["O", "2a", 0.5005, 0.7559, 0.4957]], "relaxed_in": "r²SCAN", "starting_structure": "a guess, made by putting other elements into another crystal's structure, with its cell estimated from like compounds, by learned potentials and a fit to DFT's volumes"}, "ground_state": {"method": "r²SCAN", "program": "dft", "energy_above_hull_meV_per_atom": 0, "magnetic_order": "ferromagnetic", "kind_of_order_is_decided_in_this_method": false}, "notes_on_the_results": {"notes": ["Because of the f moments of Am, none of the figures below is given as a value.", "They are fitted to E = −Σ J e·e over pairs of unit vectors, so a positive J favours parallel spins. There are 7 couplings, out to 7.9 Å, which take in those of longer bonds. Of the couplings, 2 are too small to tell from none, and taken as none. The fit misses the energies by 0.02 meV per spin, where those energies span 54 meV per spin. The spins are Am 6.0 μB, by the orders' net moments. Spin–orbit coupling is left out, and the functional describes the f moments of Am badly, so what follows may be far from the truth.", "The chief couplings in meV, each with the first atom's number of such neighbours: Am–Am +26.4 (2 at 4.51 Å), +0.05 (2 at 5.76 Å), +0.32 (2 at 6.08 Å), +2.6 (2 at 6.17 Å), +0.03 (2 at 7.88 Å).", "All of one atom's couplings add up to: Am +58.8 meV.", "In the model this order is stable against every small turn, so no spiral, canting or other order lies lower.", "In a classical Monte Carlo (UppASD) it orders at 38 K, against 227 K in mean field. Its couplings of over a twentieth of the strongest join the spins only into chains. The Monte Carlo's figure then rests on what little holds the order together, and on the shape of the sample that was simulated, so it isn't given as a value. Whether and where the real crystal orders would also depend on quantum fluctuations and on the anisotropy, which is left out. The Curie–Weiss temperature is +227 K for these classical spins.", "Magnons, by UppASD's linear spin-wave theory without anisotropy: their band is 36 meV wide, and the stiffness D of ħω = Dq² is 9.4 meV Å², the geometric mean of three principal values that run from 1.2 to 120. That is an exchange stiffness A of 0.15 pJ/m.", "The remaining notes are on the crystal's structure and ground state.", "The crystal's relaxation moved far from the starting structure.", "The magnetic order is undecided, since the lowest states are too close to rank with confidence."]}, "run_times": {"this_property": ["r²SCAN single point, 17 runs (spin-polarised): from 38 s (18 atoms, 64 k-points) to 5.8 min (36 atoms, 32 k-points) on 16 vCPUs, summing to 42 min.", "UppASD, classical Heisenberg Monte Carlo temperature scan with the model's ground state and spin waves (2 spins and 10 couplings per cell, supercells of some thousands of spins): 21 s on 16 vCPUs (AMD EPYC).", "Together these used 11 vCPU-hours."]}}